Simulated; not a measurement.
{"formula": "Na2Fe(SO4)2·2H2O", "space_group": "P2_1/c", "property": "effective masses", "method": {"name": "r²SCAN+U without spin–orbit coupling or phonons, as the bare bands' conductivity masses, averaged over each edge's carriers at 300 K", "program": "The DFT code and BoltzTraP2 26.3.1"}, "notes": ["A carrier's mass is the harmonic mean over directions.", "The distance to the next band is the least at one k-point, among the states within 0.1 eV of the edge.", "The moments are held in their order, which a real crystal may have lost at 300 K. Another order, even of nearly the same energy, can halve or double a heavy mass.", "Values are capped at 50 mₑ. A heavier mass is only rough, and the interpolation's noise can make it far too light.", "These masses can depend strongly on the U, and with the same U two codes differed by a quarter in one of our tests. Real carriers in such a crystal may hop as small polarons, which are left out.", "The remaining notes are on the crystal's structure and ground state.", "In our tests on oxides, the gap in r²SCAN with a U missed measured ones by 0.5 eV on average, and was about as often too wide as too narrow.", "r²SCAN+U can choose the wrong magnetic order, or give one to a crystal that really has none."], "caution": "Some of these results are doubtful; see the notes after them.", "structure": {"cell": {"a": 5.72, "b": 12.916, "c": 5.453, "beta": 105.96}, "sites": [["Na", "4e", 0.4243, 0.1175, 0.7464], ["Fe", "2a", 0, 0, 0], ["H", "4e", 0.0927, 0.2044, -0.0027], ["H", "4e", 0.3172, 0.1533, 0.1885], ["S", "4e", 0.223, 0.6175, 0.0734], ["O", "4e", 0.013, 0.1696, 0.4894], ["O", "4e", 0.1886, 0.1402, 0.0299], ["O", "4e", 0.2318, 0.5397, 0.873], ["O", "4e", 0.2661, 0.5609, 0.3225], ["O", "4e", 0.4245, 0.6914, 0.0909]], "relaxed_in": "r²SCAN+U (U = 2.5 eV on Fe)", "starting_structure": "a calculated one from the Materials Project"}, "values": {"electron_mass_mₑ": "over 50", "electron_masses_by_direction_mₑ": {"at 3° from a": "over 50", "along b": "over 50", "at 3° from the normal to the ab plane": "over 50"}, "electron_density_of_states_mass_mₑ": 23, "effective_density_of_conduction_states_at_300_K_per_cm3": 2.8e+21, "distance_to_the_next_conduction_band_of_its_spin_eV": 0.0, "hole_mass_mₑ": "over 50", "hole_masses_by_direction_mₑ": {"along b": "over 50", "across that direction": "over 50"}, "hole_density_of_states_mass_mₑ": 26, "effective_density_of_valence_states_at_300_K_per_cm3": 3.4e+21, "distance_to_the_next_valence_band_of_its_spin_eV": 0.0}, "ground_state": {"method": "r²SCAN+U", "program": "dft", "energy_above_hull_meV_per_atom": 0, "magnetic_order": "antiferromagnetic"}, "notes_on_the_results": {"notes": ["Electrons: 100 mₑ at 3° from a, 380 along b and 630 at 3° from the normal to the ab plane, with a harmonic mean of 220. Their density-of-states mass, with all bands and valleys, is 23.1 mₑ. At the edge's own wavevector, the next band of its spin lies 0.01 eV higher. Among the states within 0.1 eV of the edge, that vertical distance falls to zero.", "Holes: 70 mₑ along b and over 5200 across that direction, with a harmonic mean of 200. Their density-of-states mass, with all bands and valleys, is 26.2 mₑ. At the edge's own wavevector, the next band of its spin lies 0.03 eV lower. Among the states within 0.1 eV of the edge, that vertical distance falls to zero.", "The magnetic cell is twice as large as the crystal's primitive cell. That folds the bands, so the next band can be the same one, brought from another wavevector."], "on_the_method": {"known_error": "We have no test on magnets or on bands as narrow as its electrons' and holes', whose masses depend strongly on the functional and the U, and whose real carriers often hop as small polarons."}}, "run_times": {"this_property": ["r²SCAN+U single point with band energies, 5 runs (76 atoms, 56 k-points, spin-polarised): from 1.8 min (bands at 1 k-point) to 13 min (bands at 320 k-points) on 16 vCPUs (AMD EPYC), summing to 33 min.", "BoltzTraP2, band interpolation and Boltzmann transport (76 atoms, 12 bands, 29 irreducible k-points): 3 s on 4 vCPUs (Intel Xeon).", "Together these used 8.8 vCPU-hours."]}}